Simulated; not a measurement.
{"formula": "Cr2IrC", "space_group": "R3m", "property": "relaxed structure and formation energy", "method": {"name": "r²SCAN", "program": "dft", "known_error": "On magnetic metals in our tests, it missed measured formation enthalpies by 0.08 eV per atom and volumes by 2% on average. Its competing phases and elements may have used any of our builds. Put on one zero, their energies agreed within 0.13 meV per atom in nine of ten, but about one magnetic run in fifty ended in another state."}, "notes": ["A learned potential took the relaxation's first steps, and DFT finished it. No distortion of lower symmetry was looked for, except any that an order of spins or orbitals brings, so the crystal may be unstable against one.", "The values with spin–orbit coupling rest on a further run, with no atom moved and the spins started along c. All the others leave it out.", "The hull is built from a list of measured and predicted phases of these elements, in the same method. Most of those were relaxed by a learned potential and then loosely by DFT, which in a few left the potential's cell as it was.", "In our tests the cohesive energies of 22 transition metals missed by 0.4 eV per atom on average, and a compound carries its elements' errors in proportion.", "The states at the Fermi level are averaged over about 0.1 eV.", "A label such as Cr1 counts that element's sites, in the structure's order.", "Our list of phases has no other structure of this formula, so none was compared.", "r²SCAN puts the magnetic metals Cr, Fe and Co too low in energy beside many of their compounds, so one that has been made can seem unstable, most of all where that element is among its competing phases. In our tests, the formation energies of CoSb, Co₂P, Zr₂Co, HfCo₂, FeGe, FeSi and Cr₃Si lay about 0.1 to 0.2 eV per atom above measured ones, but those of Pt's alloys with Cr or Fe (CrPt₃, FePt, FePt₃ and Fe₃Pt) lay about as far below.", "r²SCAN can give a metal moments that are too large, or that the real one lacks, and can choose the wrong order."], "caution": "Some of these results are doubtful; see the notes after them.", "values": {"formation_energy_eV_per_atom": -0.07, "energy_above_hull_meV_per_atom": 57, "cohesive_energy_eV_per_atom": 5.5, "band_gap_eV": 0.0, "states_at_fermi_level_per_eV_per_atom": 0.69, "unenhanced_sommerfeld_coefficient_mJ_per_K2_per_mol_of_atoms": 1.63, "density_g_per_cm3": 11.79, "volume_Å3_per_atom": 10.85, "magnetic_order": "antiferromagnetic", "kind_of_order_is_decided_in_this_method": true, "net_moment_μB_per_formula_unit": 0.0, "formation_energy_with_spin_orbit_eV_per_atom": -0.072, "band_gap_with_spin_orbit_eV": 0.0, "states_at_fermi_level_with_spin_orbit_per_eV_per_atom": 0.69, "dimensions_of_bonding": 3, "is_polar": true, "nearest_neighbours_Å": {"Cr–C": 1.93, "Cr–Ir": 2.63}, "neighbours": {"Cr1": "3 C at 2.00 Å, 3 Ir at 2.68 Å and 9 Cr (6 at 2.77 and 3 at 2.78 Å)", "Cr2": "3 C at 1.93 Å, 3 Ir at 2.63 Å and 9 Cr (6 at 2.77 and 3 at 2.78 Å)", "Ir": "6 Cr (3 at 2.63 and 3 at 2.68 Å) and 6 Ir at 2.77 Å", "C": "6 Cr (3 at 1.93 and 3 at 2.00 Å) [CCr₆ octahedron]"}, "lowest_mixture_of_other_formulas": [{"formula": "CrIr", "space_group": "Pmma", "share_of_atoms": 0.5, "formation_energy_eV_per_atom": -0.249, "structure_is_by_analogy": true}, {"formula": "Cr3C2", "space_group": "Pnma", "share_of_atoms": 0.417, "formation_energy_eV_per_atom": -0.004, "structure_is_from": "the Materials Project"}, {"formula": "C", "share_of_atoms": 0.083}], "energy_above_that_mixture_meV_per_atom": 57}, "structure": {"cell": {"a": 2.774, "c": 19.538}, "sites": [["Cr", "3a", 0, 0, 0], ["Cr", "3a", 0, 0, 0.2169], ["Ir", "3a", 0, 0, 0.4434], ["C", "3a", 0, 0, 0.6056]], "relaxed_in": "r²SCAN", "before_relaxation": {"source": "a calculated one from the Alexandria database", "space_group": "R3m", "cell": {"a": 2.792, "c": 19.378}, "sites": [["Cr", "3a", 0, 0, 0], ["Cr", "3a", 0, 0, 0.2195], ["Ir", "3a", 0, 0, 0.4433], ["C", "3a", 0, 0, 0.6086]]}}, "notes_on_the_results": {"notes": ["Through its 3 C, each Cr shares edges with 3 Cr, and corners with 9 Cr (Cr–C–Cr 88 to 177°). That count leaves out Ir.", "The formation energy is relative to antiferromagnetic bcc Cr, fcc Ir and graphite.", "In its magnetic order, a distortion shifts atoms by up to 0.02 Å, which is averaged out in the structure that is given."]}, "run_times": {"relaxation_and_ground_state": ["The learned potential PET-OMat, first guess at the structure, which DFT may not use (4 atoms): 8 s on 4 vCPUs (AMD EPYC).", "r²SCAN single point, 16 runs: from 7 s (4 atoms, 784 k-points, light settings) to 48 s (8 atoms, 392 k-points, spin-polarised, light settings) on 4 vCPUs (AMD EPYC), summing to 5.0 min.", "r²SCAN single point, 11 runs (spin-polarised): from 15 s (8 atoms, 392 k-points, light settings) to 99 s (8 atoms, 3,136 k-points) on 16 vCPUs (AMD EPYC), summing to 7.1 min.", "r²SCAN relaxation, 2 runs (4 atoms, spin-polarised, 8 steps): 24 s (800 k-points) and 29 s (1,024 k-points) on 4 vCPUs (AMD EPYC).", "r²SCAN relaxation, 7 runs (spin-polarised): from 20 s (8 atoms, 440 k-points, 6 steps) to 50 s (8 atoms, 392 k-points, 11 steps) on 16 vCPUs (AMD EPYC), summing to 3.5 min.", "r²SCAN single point with band energies (8 atoms, 3,136 k-points, bands at 659 k-points, spin-polarised): 73 s on 16 vCPUs (AMD EPYC).", "r²SCAN single point with density of states (8 atoms, 216 k-points, 1,728-point k-mesh for the density of states, spin-polarised): 24 s on 16 vCPUs (AMD EPYC).", "r²SCAN+SOC single point with density of states (8 atoms, 216 k-points, 1,728-point k-mesh for the density of states): 50 s on 16 vCPUs (AMD EPYC).", "Together these used 3.9 vCPU-hours."]}}